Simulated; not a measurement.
{"formula": "Mg3CdTe4", "space_group": "P-4m2", "property": "point defect", "of": {"defect": "Co on Mg's site", "site": ["Mg", "2f", 0.5, 0.5, 0.2484]}, "method": {"name": "HSE06 supercell at one k-point, with the atoms held where r²SCAN+rVV10 left them after a search in PBEsol, and corrected for its size", "program": "VASP 6.6.1, with our DFT code for the band gap and the permittivities, and pydefect 0.10.1 for the correction", "known_error": "Twelve levels of V to Ni in five semiconductors, none an oxide or halide, lay 0.2 eV too near the valence band on average and up to 0.75."}, "notes": ["Charges from +3 to −3 were calculated, in a supercell of 48 atoms whose images lie 10.2 Å apart. There, at one mean-value k-point, away from Γ, VASP relaxed 33 defect structures with PBEsol, and then, with r²SCAN+rVV10, the best at each charge that the defect held. A relaxation stops, often at its first step in the second functional, once it is predicted to gain under 4 meV more in the first or 8 meV in the second, and that gain is counted. One that runs out of steps may have up to 50 meV left. The size correction (after Kumagai and Oba) uses a static permittivity of 7.8 to 7.9 by axis. Of two sites it is on the one that is lowest at a charge of +1, by 0.22 eV in PBEsol. Its other charges were started only there, and on another site its levels may differ.", "Where Co has a partly filled d or f shell, its levels are less sure, since its structures and spins are r²SCAN's, and a hybrid too can misplace such a shell.", "Only the nearest neighbours are listed, so longer bonds may be left out.", "The remaining notes are on the crystal's structure and ground state.", "The gap in r²SCAN+rVV10 is typically 20 to 30% too narrow, by our tests.", "With spin–orbit coupling a gap in r²SCAN+rVV10 is usually too narrow, so it needn't be nearer the real one than the gap without."], "caution": "Some of these results are doubtful; see the notes after them.", "values": {"host_band_gap_eV": 2.77, "stable_charges": [0, -1], "transition_levels": [{"charges": "0/-1", "above_valence_band_eV": 2.23, "below_conduction_band_eV": 0.55}]}, "structure": {"cell": {"a": 4.571, "c": 12.894}, "sites": [["Mg", "1a", 0, 0, 0], ["Mg", "2f", 0.5, 0.5, 0.2484], ["Cd", "1d", 0, 0, 0.5], ["Te", "2g", 0, 0.5, 0.1243], ["Te", "2g", 0, 0.5, 0.6285]], "relaxed_in": "r²SCAN+rVV10", "starting_structure": "a calculated one, made by putting other elements into a structure from the Materials Project or the Crystallography Open Database and relaxing it with the learned potential PET-OMat"}, "ground_state": {"method": "r²SCAN+rVV10", "program": "our DFT code", "energy_above_hull_meV_per_atom": 2, "magnetic_order": "none"}, "notes_on_the_results": {"notes": ["VASP then ran HSE06 on four of the defect's structures and on the perfect cell, with the atoms held. Those are the states that were stable in r²SCAN or might become so, and the hybrid hasn't tested any other charge. The valence-band top is the perfect cell's highest level, moved by r²SCAN's step from its k-point to the true top, and the gap of 2.8 eV is HSE06's by our DFT code. These values leave out spin–orbit coupling, which narrows the ground state's gap by 0.25 eV.", "As the Fermi level rises through the gap, the defect's charge goes from 0 to −1. (0/−1) lies 2.23 eV above the valence-band top and 0.55 eV below the conduction-band bottom. No positive state was found to be stable in the gap.", "Counting from the valence-band top, the study from r²SCAN+rVV10's energies, in the same gap, has (+1/0) at 0.05 eV; (0/−1) at 2.07 eV.", "At a charge of 0, with three unpaired electrons and 94% of the atoms' spin on one Co, it has 4 Te at 2.62 Å, where Mg had 4 Te at 2.79 Å. At a charge of −1, with two unpaired electrons and 99% of the atoms' spin on one Co, it has 4 Te at 2.61 to 2.64 Å, where Mg had 4 Te at 2.79 Å.", "In HSE06 some of the charge is in a band at a charge of +2 and +1, so those are left out.", "HSE06 often makes so wide a gap too narrow, by a few tenths of an eV or, in the widest, by over 2 eV, so levels may lie further from one edge or both than is given, and one just inside the true gap may be missed."]}, "run_times": {"this_property": ["Our DFT code, r²SCAN single point, 2 runs (8 atoms): 7 s (32 k-points) and 13 s (128 k-points) on 4 vCPUs (Intel Xeon).", "Our DFT code, r²SCAN single point with band energies, 3 runs (8 atoms): from 9 s (32 k-points, bands at 3 k-points) to 15 s (147 k-points, bands at 4 k-points) on 4 vCPUs, summing to 38 s.", "Our DFT code, HSE06 single point with band energies (8 atoms, 36 k-points, bands at 2 k-points): 54 s on 16 vCPUs (AMD EPYC).", "Our DFT code, r²SCAN DFPT Γ-point phonons, permittivity and Born charges with their ground state (8 atoms, 72 k-points, further k-points of its own for the field's response): 49 s on 16 vCPUs (AMD EPYC).", "pydefect, finite-size charge corrections, 42 runs: 2 to 3 s each on 4 vCPUs, summing to 86 s.", "Its runs, timed or not, include those on the perfect crystal, and the semilocal search for the defect's structures."]}}